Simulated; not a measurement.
{"formula": "Sc6P2O", "space_group": "P2_1/c", "property": "relaxed structure and formation energy", "method": {"name": "r²SCAN", "program": "dft", "known_error": "On compounds other than oxides and halides in our tests, it missed measured formation enthalpies by 0.06 eV per atom and volumes by 1.6% on average. Its competing phases and elements may have used any of our builds. Put on one zero, their energies agreed within 0.13 meV per atom in nine of ten, but about one magnetic run in fifty ended in another state."}, "notes": ["A learned potential took the relaxation's first steps, and DFT finished it. No distortion of lower symmetry was looked for, except any that an order of spins or orbitals brings, so the crystal may be unstable against one.", "The hull is built from a list of measured and predicted phases of these elements, in the same method. Most of those were relaxed by a learned potential and then loosely by DFT, which in a few left the potential's cell as it was.", "In our tests the cohesive energies of 22 transition metals missed by 0.4 eV per atom on average, and a compound carries its elements' errors in proportion.", "The states at the Fermi level are averaged over about 0.1 eV.", "A label such as Sc1 counts that element's sites, in the structure's order.", "The formation energy is relative to hcp Sc (ferromagnetic in r²SCAN, unlike the real metal; the moments lower that metal by about 40 meV per Sc atom), black P (measured enthalpies usually start from red P or else from white P, which lies higher) and O₂ molecules.", "Our list of phases has no other structure of this formula, so none was compared."], "structure": {"cell": {"a": 5.772, "b": 6.679, "c": 10.037, "beta": 123.45}, "sites": [["Sc", "4e", 0.1137, 0.029, 0.251], ["Sc", "4e", 0.1991, 0.6883, 0.0516], ["Sc", "4e", 0.3791, 0.1687, 0.0496], ["P", "4e", 0.3169, 0.1202, 0.7527], ["O", "2a", 0, 0, 0]], "relaxed_in": "r²SCAN", "before_relaxation": {"source": "a calculated one from the Alexandria database", "space_group": "P2_1/c", "cell": {"a": 5.778, "b": 6.711, "c": 10.051, "beta": 123.61}, "sites": [["Sc", "4e", 0.1177, 0.0288, 0.2525], ["Sc", "4e", 0.1998, 0.6898, 0.0526], ["Sc", "4e", 0.3807, 0.1695, 0.0499], ["P", "4e", 0.3133, 0.119, 0.7517], ["O", "2a", 0, 0, 0]]}}, "values": {"formation_energy_eV_per_atom": -1.503, "energy_above_hull_meV_per_atom": 5, "cohesive_energy_eV_per_atom": 5.26, "band_gap_eV": 0.0, "states_at_fermi_level_per_eV_per_atom": 0.78, "unenhanced_sommerfeld_coefficient_mJ_per_K2_per_mol_of_atoms": 1.85, "density_g_per_cm3": 3.58, "volume_Å3_per_atom": 17.93, "magnetic_order": "none", "dimensions_of_bonding": 3, "is_polar": false, "nearest_neighbours_Å": {"Sc–O": 2.23, "Sc–P": 2.62}, "neighbours": {"Sc1": "1 O at 2.23 Å, 2 P at 2.62 and 2.66 Å and 12 Sc at 3.08 to 3.67 Å [1 more P at 3.45 Å]", "Sc2": "1 O at 2.30 Å, 3 P (1 at 2.69, 1 at 2.70 and 1 at 2.89 Å) and 11 Sc at 3.06 to 3.63 Å", "Sc3": "1 O at 2.26 Å, 3 P (1 at 2.63, 1 at 2.66 and 1 at 2.82 Å) and 11 Sc at 3.06 to 3.67 Å", "P": "8 Sc at 2.62 to 2.89 Å", "O": "6 Sc (2 at 2.23, 2 at 2.26 and 2 at 2.30 Å) [OSc₆ octahedron, angles 84 to 96°]"}, "lowest_mixture_of_other_formulas": [{"formula": "Sc3P", "space_group": "Pnma", "share_of_atoms": 0.691, "formation_energy_eV_per_atom": -0.893, "structure_is_from": "the Materials Project"}, {"formula": "Sc2O3", "space_group": "Ia-3", "share_of_atoms": 0.185, "formation_energy_eV_per_atom": -3.857, "structure_is_from": "the Materials Project"}, {"formula": "Sc3P2", "space_group": "Pnma", "share_of_atoms": 0.123, "formation_energy_eV_per_atom": -1.425, "structure_is_from": "the Materials Project"}], "energy_above_that_mixture_meV_per_atom": 5}, "notes_on_the_results": {"notes": ["Through its 2 P and 1 O, Sc1 shares edges with 3 Sc, and corners with 13 Sc (Sc–P/O–Sc 69 to 180°). Through its 3 P and 1 O, Sc2 shares edges with 5 Sc, and corners with 16 Sc (Sc–P/O–Sc 69 to 180°). Through its 3 P and 1 O, Sc3 shares edges with 6 Sc, and corners with 14 Sc (Sc–P/O–Sc 72 to 180°).", "The relaxed crystal is itself among the listed phases, one from Alexandria.", "No lower state came from starting with parallel or opposed spins. The first, coarse run had moments, which died in the relaxation."]}, "run_times": {"relaxation_and_ground_state": ["The learned potential PET-MAD, first guess at the structure, which DFT may not use (18 atoms): 15 s on 4 vCPUs (AMD EPYC).", "r²SCAN single point (18 atoms, 36 k-points, spin-polarised): 36 s on 4 vCPUs (AMD EPYC).", "r²SCAN single point, 12 runs (18 atoms): from 7 s (120 k-points, light settings) to 48 s (120 k-points, spin-polarised, light settings) on 16 vCPUs (AMD EPYC), summing to 5.0 min.", "r²SCAN relaxation, 2 runs (18 atoms, 120 k-points, spin-polarised, 7 steps): 61 to 66 s each on 16 vCPUs (AMD EPYC).", "r²SCAN single point with band energies (18 atoms, 140 k-points, bands at 217 k-points): 27 s on 16 vCPUs (AMD EPYC).", "Together these used 2.1 vCPU-hours."]}}